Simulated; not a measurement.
{"formula": "Li2USn3Se6", "space_group": "C2/m", "property": "magnetic ground state among collinear orders", "method": {"name": "r²SCAN+rVV10", "program": "dft", "known_error": "On compounds of Ce, Yb and the actinides in our tests, it told rightly whether a magnet has a net moment or is an antiferromagnet in 29 of 41, and gave moments to 30 of 43 that have no magnetic order. Its competing phases and elements may have used any of our builds. Put on one zero, their energies agreed within 0.13 meV per atom in nine of ten, but about one magnetic run in fifty ended in another state."}, "notes": ["The moments are spins alone, and a site's is that within a sphere whose radius is about 0.4 of its atom's shortest bond.", "A label such as Se2 counts that element's sites, in the structure's order.", "The values with spin–orbit coupling rest on a further run, with no atom moved and the spins started along c. All the others leave it out. A small change in an actinide's spin doesn't show that the coupling matters little.", "A partly filled 5f shell has several states in r²SCAN, and a calculation can end in one that is up to 0.1 eV per atom above the lowest, with another gap and another ranking of the magnetic orders.", "The moments on uranium are the spins alone, without the orbital moment, which opposes the spin and is usually as large or larger. The real moments on uranium, and their order, may be quite different, or they may vanish.", "r²SCAN puts the filled 5f levels of uranium too high and the empty ones too low, so the real gap may be much wider than r²SCAN's."], "caution": "Some of these results are doubtful; see the notes after them.", "structure": {"cell": {"a": 7.09, "b": 12.279, "c": 7.351, "beta": 108.08}, "sites": [["Li", "4g", 0, 0.3228, 0], ["U", "2a", 0, 0, 0], ["Sn", "2d", 0, 0.5, 0.5], ["Sn", "4h", 0, 0.1639, 0.5], ["Se", "4i", 0.2413, 0, 0.7504], ["Se", "8j", 0.2419, 0.1618, 0.2289]], "relaxed_in": "r²SCAN+rVV10", "starting_structure": "a calculated one from the Alexandria database"}, "values": {"magnetic_order": "antiferromagnetic", "kind_of_order_is_decided_in_this_method": true, "net_moment_μB_per_formula_unit": 0.0, "site_moments_μB": {"U": [2.04, -2.04], "Se2": [0.03, -0.03]}, "with_spin_orbit": {"sizes_of_spin_moments_μB": {"U": 1.88}}, "without_it_on_the_same_k_points": {"sizes_of_spin_moments_μB": {"U": 2.04}}, "list_of_orders": [{"order": "the ground state's order (spins opposed in 2/3 of the U–U pairs at 7.09 Å and all at 7.35 Å)", "energy_meV_per_magnetic_atom": -3.6}, {"order": "spins opposed in none of the U–U pairs at 7.09 Å and all at 7.35 Å", "energy_meV_per_magnetic_atom": -2.9}, {"order": "spins opposed in 2/3 of the U–U pairs at 7.09 Å and none at 7.35 Å", "energy_meV_per_magnetic_atom": -2.2}, {"order": "parallel spins", "energy_meV_per_magnetic_atom": 0}]}, "ground_state": {"method": "r²SCAN+rVV10", "program": "dft", "energy_above_hull_meV_per_atom": 54}, "notes_on_the_results": {"notes": ["By their coarse meshes of k-points, the list's energies can be several meV off.", "Spins are opposed in 2/3 of the U–U pairs at 7.09 Å and in all at 7.35 Å. With its spins parallel, the net moment is 2.00 μB per formula unit, which counts the spin outside the spheres too.", "This is the lowest state found from seven collinear starts. The list's distances and energies, per U, are from rougher runs with fewer k-points, on the structure relaxed from parallel spins. With the full k-points, and relaxed only where that promised a gain, this state lies 3.5 meV per U below parallel spins. Relaxing this order promised next to no gain, so its structure is the one to which the parallel start relaxed. The list leaves out further states, from +24 up.", "The ground state's band edges weren't searched for again with spin–orbit coupling, so its gap with that may be too wide."]}}